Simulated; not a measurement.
{"formula": "YInSn2", "space_group": "I4/mmm", "property": "plasma frequency and Fermi velocity", "method": {"name": "r²SCAN", "program": "The DFT code and BoltzTraP2 26.3.1", "known_error": "In our tests on 28 metals, its plasma frequencies missed the measured ones by 13% in the median and were mostly too high, most of all in the magnets Fe and FeSn, at 1.7 and 2.6 times the measured."}, "notes": ["BoltzTraP2 interpolated the bands from 452 irreducible k-points. The sums over the Fermi surface are at 300 K, without spin–orbit coupling. The plasma frequency is Drude's, unscreened. All electrons are taken to have one mean free path λ, which isn't calculated. Correlations that make electrons heavier are left out.", "The remaining notes are on the crystal's structure and ground state.", "r²SCAN puts grey tin, the reference for Sn, about 0.1 eV per atom too far below white tin, the metal (against the real difference in Mehl et al., arXiv:2010.07168). So a metal's formation energy can be about 0.1 eV too high for each Sn atom, as our fit to measured intermetallics also finds, with a wide scatter. That changes its energy above the hull only where elemental Sn is a competing phase."], "caution": "The crystal's structure or ground state is in some doubt; see the notes after the results.", "values": {"plasma_frequency_eV": 5.58, "rms_fermi_velocity_1e5_m_per_s": 8.99, "resistivity_times_mean_free_path_1e-16_ohm_m2": 15.2, "lowest_plasma_frequency_eV": 4.9, "highest_plasma_frequency_eV": 5.89, "resistivity_times_mean_free_path_along_best_axis_1e-16_ohm_m2": 14.4, "resistivity_times_mean_free_path_along_worst_axis_1e-16_ohm_m2": 17.0}, "structure": {"cell": {"a": 4.547, "c": 9.834}, "sites": [["Y", "2a", 0, 0, 0], ["In", "2b", 0, 0, 0.5], ["Sn", "4d", 0, 0.5, 0.25]], "relaxed_in": "r²SCAN", "starting_structure": "a calculated one from the Alexandria database"}, "ground_state": {"method": "r²SCAN", "program": "dft", "energy_above_hull_meV_per_atom": 51, "magnetic_order": "none"}, "notes_on_the_results": {"notes": ["The plasma frequency is 5.89 eV in the ab plane and 4.90 along c, with a root mean square of 5.58. On their own k-mesh, these sums have 0.37 states per eV and atom at the Fermi level.", "The resistivity times λ is 14.4 × 10⁻¹⁶ Ω m² in the ab plane and 17.0 along c, with a harmonic mean of 15.2.", "The remaining notes are on the crystal's structure and ground state.", "Another structure of this formula, one from Alexandria in space group P4/mmm, lies 14 meV per atom below the crystal."]}, "run_times": {"this_property": ["r²SCAN single point with band energies, 5 runs (4 atoms, 432 k-points): from 8 s (bands at 84 k-points) to 17 s (bands at 320 k-points) on 4 vCPUs (AMD EPYC), summing to 59 s.", "BoltzTraP2, band interpolation and Boltzmann transport, 3 runs (4 atoms, 4 bands): from 10 s (452 irreducible k-points) to 12 s (180 irreducible k-points) on 4 vCPUs (Intel Xeon), summing to 34 s.", "Together these used 6.2 vCPU-minutes."]}}